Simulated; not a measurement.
{"property": "capture of carriers at a defect's level", "host": "wurtzite GaN", "formula": "GaN", "space_group": "P6_3mc", "defect": "As on a site of N next to Sc on a site of Ga", "symbol": "As_N–Sc_Ga", "level": "(+2/+1)", "series": ["Capture at the levels of As_N–Sc_Ga in wurtzite GaN", "Capture at the (+2/+1) level of As_N in wurtzite GaN, alone and with a neighbouring defect", "Capture at the (+2/+1) level of Sc_Ga in wurtzite GaN, alone and with a neighbouring defect"], "method": "Every value is calculated by DFT, and not measured, in our plane-wave PAW DFT code. Each is under its method's name: the screened hybrid HSE06; DD-r²SCAN, which is r²SCAN with a share of 1/ε∞ = 0.184 of unscreened exact exchange; the middle-range hybrid HISS; or plain r²SCAN, whose gap is too narrow. The cell has 156 sites, on r²SCAN's lattice, with one mean-value k-point and smooth cutoffs centred on 480 eV (HSE06 and HISS) and 510 eV (DD-r²SCAN and r²SCAN). Each charge's start came from a search of many sites, shapes and spins in r²SCAN and HSE06, on an earlier build. HSE06 relaxed those starts. To find two states that a downhill path joins, one charge's structure is then given the other charge and relaxed. Each method relaxed both states at those spins, and followed each along the line through the minima, with closed shells kept unpolarised. Lower electronic states were searched for at both minima's structures, and not at the other points. The points take a looser SCF tolerance than the default, which moved a test's energy by under 0.2 meV. Where the carrier leaves its orbital on the defect, the difference of the two curves is extended as a straight line. Levels have Kumagai and Oba's correction (Phys. Rev. B 89, 195205), and count from that method's own band edges. The ions beyond the cell are added, as a second vibration that a point charge displaces, to the relaxation energies, Huang–Rhys factors, light, barriers and cross-sections. Cross-sections follow Alkauskas, Yan and Van de Walle (Phys. Rev. B 90, 075202), on each method's anharmonic curves. All take HSE06's electron–phonon coupling with the bands within 26 meV of the edge, uncorrected for the cell's charge, and a point charge's Sommerfeld factor at HSE06's harmonic mean mass. That analysis is by our own code. There is no spin–orbit coupling, dispersion term, vibrational entropy or narrowing of the gap by vibrations.", "lab_check": {"result": "This kind missed most of the marks that were set before it was compared with measurements. Only its levels passed. The figures are HSE06's, mostly for Si, Ge and GaN, and no gate oxide or silicon nitride was checked.", "levels": "Passed in HSE06 and DD-r²SCAN, and missed in the other two. 55 of 57 were found, and missed by 0.13 eV on average (10% of the gap), and by up to 0.67. DD-r²SCAN's missed by 0.13, HISS's by 0.18 and r²SCAN's by 0.28. Differences within a host missed by 0.14 eV, which is 90% of their mean size, though those over 0.2 eV had the right sign in 93% of pairs. The only three in oxides (Ga₂O₃ and ZnO) were all about 0.4 eV too shallow (34 to 71% of their depth). HSE06's gaps of GaN and AlN are 8% too narrow, and the other hybrids' 5 to 16% too wide. Oxides' gaps may be further off.", "relaxation_energies": "Missed. 20 were too large by 0.17 eV on average (53% of the measured mean), as an offset and not a factor, and the other hybrids' were larger still. In GaN about 0.07 eV of that comes from how the measured ones are defined. Changes within a host were good to 28%, and those over 0.1 eV had the right sign in 96% of pairs. Ten phonon energies were 37% too low, largely as they leave out the ions beyond the cell.", "light": "Missed. All 16 energies were too low, by 0.45 eV on average (17%; DD-r²SCAN's missed by 12% and HISS's by 11%) and by up to 1.3 in ZnO, though changes over 0.2 eV within a host all had the right sign. Ten widths in GaN were within 11% on average, but their order was unreliable.", "cross_sections": "Missed badly. 30 of 44 got a value. The 16 that release under three times their relaxation energy were off by a median factor of 10, and by up to 10⁵. The other 14 were off by a median factor of about 6,000, and by up to 10¹⁰ or more, nearly all too low, as were all 7 at attractive centres.", "barriers": "Missed. The cross-sections' own had a value for only 11, which missed by 0.02 eV on average, or as much as their size. Of the 16 classical barriers on the curves, 8 were under 0.1 eV, and the rest were 0.12 to 2.3 eV. So a high barrier or a small cross-section here doesn't show that the real capture is slow."}, "known_error": "A random sample, of 69 levels of 25 defects, was repeated in HSE06 in a cell about twice as large, at one k-point. In gaps over 2 eV the levels moved by 0.3% of the gap on average, the relaxation energies by 1.5% of their mean and the barriers by 5% of theirs. In narrower gaps those were 1.3%, 7% and 27%, the last mostly in a few cases. Cross-sections typically moved under twofold, but at worst by over 10⁵ (in Ge). By the later, fuller set of those repeats, about one in nine distances between the minima, and one in seven Huang–Rhys factors, moved by 10% or more. Searching 26 crossings in all coordinates changed their barriers by about 20% of their mean, and lowered 5 by over 0.1 eV. In a small cell, VASP's HSE06 repeated 172 sums of the two relaxation energies to 0.3% of their mean in the wider gaps, and to 0.5% in the narrower. In one more it ended in another electronic state, and was 55% higher. A barrier that rests on an extended curve is rough. Searching 61 defects again, with three times the random moves, found a lower state at 7 of their 183 stable charges (4%).", "definitions": "Q is the mass-weighted distance along the straight line from the higher charge's minimum (x = 0) to the lower's (x = 1). A charge's relaxation energy is its energy at the other's structure above its own minimum. Its phonon energy is from the cell's curvature along Q about that minimum, and its Huang–Rhys factor counts the phonons in its relaxation. A barrier on the curves is the least classical energy at which the two states meet, with the carrier at its band's edge. Tunnelling or a crossing off the line can make a real activation energy far lower, and a repulsive centre's field adds to it. Marcus's is (released − λ)²/4λ, for the mean relaxation energy λ, where the two are within twofold. A capture is inverted if it releases more than the final charge's relaxation energy. Light's energies are vertical ones, between the level and that band's edge. They're given where they lie in the gap and both charges keep the carrier on the defect, and don't show that it glows. A width is at half height, for a Gaussian. It takes one vibration along the line for all those in the cell, and so is narrower than they would give wherever soft and stiff ones both take part. A cross-section is for direct capture by many phonons alone, into one final structure, and is the coefficient over √(3kT/m), with the density-of-states mass. It leaves out capture through excited or hydrogen-like states, other vibrations, Auger capture and light, so a real one can be far larger. The carrier is taken to be in its band, though many oxides trap holes by themselves. A host's atom between the sites, with an empty site beside it, has sometimes just swung aside by about 1 Å, with its bonds whole. A small v is a vacancy.", "notes_with_values_in_HSE06_unless_they_name_another_method": ["Some of these results are doubtful; see the notes after them."], "band_gap_eV": {"HSE06": 3.21, "DD-r²SCAN": 3.69, "HISS": 4.06, "r²SCAN": 2.36}, "level_above_valence_band_eV": {"HSE06": 0.05, "DD-r²SCAN": 0.22, "HISS": 0.24, "r²SCAN": -0.3}, "distance_between_the_minima_u½Å": {"HSE06": 1.49, "DD-r²SCAN": 1.49, "HISS": 1.65, "r²SCAN": 1.15}, "longest_move_of_an_atom_Å": {"HSE06": 0.09, "DD-r²SCAN": 0.09, "HISS": 0.09, "r²SCAN": 0.06}, "part_of_each_relaxation_energy_from_ions_beyond_the_cell_eV": 0.14, "states": [{"charge": 2, "net_spin_μB": 2, "structure_in_HSE06": "One As lies on a 4-fold site of N, with 3 Ga at 2.41 Å and 1 Sc at 2.52 Å. One Sc lies 0.86 Å from a 4-fold site of Ga, with 4 N at 2.03 to 2.26 Å, 1 As at 2.52 Å and 3 Ga at 2.72 Å. Those two atoms are 2.52 Å apart.", "relaxation_is_a_rough_one_from_an_extended_curve_in": "r²SCAN", "relaxation_energy_eV": {"HSE06": 0.41, "DD-r²SCAN": 0.42, "HISS": 0.5, "r²SCAN": 0.26}, "phonon_energy_meV": {"HSE06": 32, "DD-r²SCAN": 32, "HISS": 33, "r²SCAN": 26}, "Huang_Rhys_factor": {"HSE06": 9.9, "DD-r²SCAN": 10.0, "HISS": 13.0, "r²SCAN": 6.0}}, {"charge": 1, "net_spin_μB": 1, "structure_in_HSE06": "One As lies on a 4-fold site of N, with 3 Ga at 2.30 to 2.38 Å and 1 Sc at 2.51 Å. One Sc lies 0.79 Å from a 4-fold site of Ga, with 4 N at 2.04 to 2.32 Å and 1 As at 2.51 Å. Those two atoms are 2.51 Å apart.", "relaxation_energy_eV": {"HSE06": 0.48, "DD-r²SCAN": 0.49, "HISS": 0.59, "r²SCAN": 0.31}, "phonon_energy_meV": {"HSE06": 36, "DD-r²SCAN": 37, "HISS": 38, "r²SCAN": 33}, "Huang_Rhys_factor": {"HSE06": 11.0, "DD-r²SCAN": 11.0, "HISS": 13.0, "r²SCAN": 6.6}}], "electron_capture": {"reaction": "As_N–Sc_Ga(+2) + e⁻ → As_N–Sc_Ga(+1)", "centre": "attractive", "energy_released_eV": {"HSE06": 3.16, "DD-r²SCAN": 3.47, "HISS": 3.82, "r²SCAN": 2.66}, "barrier_rests_on_an_extended_curve_in": "HSE06, DD-r²SCAN, HISS and r²SCAN", "barrier_on_the_curves_eV": {"HSE06": "over 2.5", "DD-r²SCAN": "over 2.5", "HISS": "over 2.5", "r²SCAN": "over 2.5"}, "Marcus's_barrier_eV": {"HSE06": "over 2.5", "DD-r²SCAN": "over 2.5", "HISS": "over 2.5", "r²SCAN": "over 2.5"}, "emitted_light_eV": {"HSE06": 2.68, "DD-r²SCAN": 2.97, "HISS": 3.23, "r²SCAN": 2.35}, "its_width_at_0_K_eV": {"HSE06": 0.38, "DD-r²SCAN": 0.39, "HISS": 0.4, "r²SCAN": 0.32}, "doubts_on_the_cross_section": "In HSE06 the capture releases over three times its relaxation energy, where one vibration gives far too little, and other routes usually take over. The coupling along the line is very weak, as it is where symmetry forbids it, so other vibrations, or a band just past the edge, may carry the capture. An attractive centre often captures much faster through its hydrogen-like states.", "direct_multiphonon_cross_section_at_300_K_cm²": {"HSE06": "under 1e-24", "DD-r²SCAN": "under 1e-24", "HISS": "under 1e-24", "r²SCAN": "under 1e-24"}, "in_HSE06": {"coupling_eV_per_u½Å": 0.0011, "coupling_taken_at": "As_N–Sc_Ga(+1)", "Sommerfeld_factor_at_300_K": 15.0}}, "hole_capture": {"reaction": "As_N–Sc_Ga(+1) + h⁺ → As_N–Sc_Ga(+2)", "centre": "repulsive", "energy_released_eV": {"HSE06": 0.05, "DD-r²SCAN": 0.22, "HISS": 0.24, "r²SCAN": -0.3}, "barrier_on_the_curves_eV": {"HSE06": 0.09, "DD-r²SCAN": 0.03, "HISS": 0.04}, "Marcus's_barrier_eV": {"HSE06": 0.09, "DD-r²SCAN": 0.03, "HISS": 0.04, "r²SCAN": 0.3}, "absorbed_light_that_frees_the_carrier_eV": {"HSE06": 0.54, "DD-r²SCAN": 0.72, "HISS": 0.83}, "direct_multiphonon_cross_section_at_300_K_cm²": {"HSE06": 3.6e-18, "DD-r²SCAN": 5.6e-17, "HISS": 3.5e-17}, "its_range_among_the_hybrids_in_decades": 1.2, "in_HSE06": {"coupling_eV_per_u½Å": 0.053, "coupling_taken_at": "As_N–Sc_Ga(+2)", "Sommerfeld_factor_at_300_K": 0.0056, "coefficient_at_300_K_cm³_per_s": 3.7e-11, "cross_section_cm²": {"150 K": 2.5e-19, "450 K": 1.3e-17}, "its_activation_energy_near_300_K_eV": 0.09}}, "agreement_between_methods": {"the_level_lies": {"in the gap's lower half": "HSE06, DD-r²SCAN and HISS", "outside the gap": "r²SCAN"}, "the_lower_barrier_on_the_curves_is": {"the hole's": "HSE06, DD-r²SCAN, HISS and r²SCAN"}, "the_electron's_capture_is": {"inverted": "HSE06, DD-r²SCAN, HISS and r²SCAN"}, "the_hole's_capture_is": {"not inverted": "HSE06, DD-r²SCAN, HISS and r²SCAN"}, "range_of_λ_among_the_hybrids_as_percent_of_its_mean": 21}, "atoms_in_HSE06": {"orbital_that_takes_the_carrier": "By Löwdin's projections at x = 0.5 and one k-point, which can make like atoms differ, it has 39% on As1 (mostly p), 8% on N6 (mostly p), 7% on N5 (mostly p) and 6% on Ga2 (mostly p), and 9% on the half of the atoms that is furthest from the defect.", "bonds_and_near_distances_that_change_most_Å_from_+2_to_+1": ["Ga2–As1 2.408 → 2.299", "Ga3–As1 2.412 → 2.321", "N4–Sc1 2.258 → 2.323", "Ga5–N6 1.969 → 1.923", "N5–Ga4 1.968 → 1.925", "Ga2–N7 1.889 → 1.926"], "columns": "atom | place at x = 0, in Å from the defect's middle | move to x = 1, in Å | moments at x = 0 and 1, in μB | Bader charges likewise", "nearest_atoms": ["As1 | 0.00 0.00 1.26 | -0.02 -0.02 0.06 | 0.76 0.38 | -0.58 -0.86", "Sc1 | 0.00 0.00 -1.26 | 0.00 -0.01 0.07 | 0.01 0.01 | 1.86 1.87", "N1 | 1.76 1.01 -1.15 | 0.00 0.00 0.01 | 0.03 0.02 | -1.71 -1.72", "N2 | -1.77 1.01 -1.16 | 0.00 0.00 0.00 | 0.04 0.01 | -1.71 -1.72", "N3 | 0.00 -2.03 -1.15 | 0.00 -0.02 -0.01 | 0.04 0.01 | -1.70 -1.72", "N4 | 0.00 0.00 -3.52 | 0.00 0.00 0.01 | 0.00 0.00 | -1.72 -1.72", "Ga1 | 1.87 1.07 2.34 | -0.03 0.01 -0.02 | 0.08 0.09 | 1.52 1.51", "Ga2 | -0.01 -2.16 2.34 | 0.03 0.05 -0.05 | 0.08 0.02 | 1.52 1.50", "Ga3 | -1.87 1.07 2.34 | 0.07 0.02 -0.04 | 0.08 0.04 | 1.52 1.50", "N5 | -1.61 2.78 1.55 | -0.03 0.06 0.00 | 0.09 0.01 | -1.64 -1.67", "N6 | 1.60 -2.80 1.55 | 0.03 -0.06 0.00 | 0.08 0.00 | -1.64 -1.68", "N7 | -0.01 -1.88 4.21 | 0.00 -0.01 -0.01 | 0.02 0.00 | -1.67 -1.68", "Ga4 | -3.22 3.72 2.19 | -0.01 0.01 0.00 | 0.01 0.00 | 1.69 1.69", "Ga5 | 1.62 -4.66 2.19 | 0.01 -0.01 0.00 | 0.01 0.00 | 1.69 1.69"]}, "curves_in_HSE06": {"columns": "x | Q in u½Å | the cell's energy in eV above its own minimum, of As_N–Sc_Ga(+2) | of As_N–Sc_Ga(+1). Brackets mark a point that the curve leaves out, as one charge's electrons are changing their state there or before it, and a dash one that wasn't obtained.", "points": ["-3.14 | -4.70 | 2.593 | –", "-2.29 | -3.42 | 1.394 | –", "-1.49 | -2.23 | 0.596 | –", "-0.72 | -1.07 | 0.140 | (0.784)", "0.00 | 0.00 | 0.000 | 0.341", "0.25 | 0.37 | 0.017 | 0.194", "0.50 | 0.75 | 0.068 | 0.087", "0.75 | 1.12 | 0.152 | 0.022", "1.00 | 1.49 | 0.267 | 0.000", "1.63 | 2.44 | (0.550) | 0.145", "2.28 | 3.41 | – | 0.608", "2.93 | 4.38 | – | 1.406", "3.61 | 5.39 | – | 2.604"]}, "host_crystal": {"primitive_cell_Å": ["3.1839 0.0000 0.0000", "-1.5920 2.7574 0.0000", "0.0000 0.0000 5.1846"], "supercell_matrix": [[3, -1, 1], [-2, -3, 2], [1, -2, -2]], "nearest_image_Å": 12.6, "means_over_directions_in_r²SCAN": {"optical_permittivity": 5.43, "static_permittivity": 9.95, "mean_longitudinal_optical_phonon_meV": 91}, "masses_of_one_band_and_valley_in_HSE06": {"electron": {"density_of_states": 0.2, "harmonic_mean": 0.2}, "hole": {"density_of_states": 1.4, "harmonic_mean": 0.51}}}, "notes_on_the_results": {"notes_with_values_in_HSE06_unless_they_name_another_method": ["In the search for starts this pair at +1 lay above its separated parts at every Fermi level, so there it isn't bound, and would last only while they can't move.", "In r²SCAN the level lies outside the gap, so one of the two charges would give up its carrier to a band."]}, "run_times": ["HSE06 relaxation and search for lower electronic states in our DFT code, 3 runs (156 atoms): 45 to 65 s each on one H100.", "HSE06 in our DFT code: both charges' relaxations, the points of both curves, and the searches for lower electronic states (156 atoms): 278 s on one H100.", "HSE06 relaxation of the perfect supercell, and band edges in the primitive cell, in our DFT code (156 atoms): 19 s on one H200.", "HSE06 electron–phonon couplings with the band edges in our DFT code (156 atoms): 164 s on one H100.", "DD-r²SCAN in our DFT code: both charges' relaxations, the points of both curves, and the searches for lower electronic states (156 atoms): 362 s on one H100.", "DD-r²SCAN relaxation of the perfect supercell, and band edges in the primitive cell, in our DFT code (156 atoms): 17 s on one H200.", "HISS in our DFT code: both charges' relaxations, the points of both curves, and the searches for lower electronic states (156 atoms): 367 s on one H100.", "HISS relaxation of the perfect supercell, and band edges in the primitive cell, in our DFT code (156 atoms): 28 s on one H200.", "r²SCAN in our DFT code: both charges' relaxations, the points of both curves, and the searches for lower electronic states (156 atoms): 1,149 s on 32 vCPUs (Intel Xeon 6975P-C).", "r²SCAN relaxation of the perfect supercell, and band edges in the primitive cell, in our DFT code (156 atoms): 12 s on one H200."]}